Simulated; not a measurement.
{"formula": "Li2NpO4", "space_group": "Pnma", "property": "magnetic ground state among collinear orders", "method": {"name": "r²SCAN+U (U = 1 eV on Np)", "program": "dft", "known_error": "Our tests don't give its error for the magnetic order of a compound of Np or Pu, and it can choose the wrong order, or give one to a crystal that really has none."}, "notes": ["The moments are spins alone, and a site's is that within a sphere whose radius is about 0.4 of its atom's shortest bond.", "A label such as O1 counts that element's sites, in the structure's order.", "The values with spin–orbit coupling rest on a further run, with no atom moved and the spins started along c. All the others leave it out. A small change in an actinide's spin doesn't show that the coupling matters little.", "The moments on neptunium are the spins alone, without the orbital moment, which opposes the spin and is usually as large or larger. The real moments on neptunium, and their order, may be quite different, or they may vanish.", "With spin–orbit coupling a gap in r²SCAN+U is usually too narrow, so it needn't be nearer the real one than the gap without."], "caution": "Some of these results are doubtful; see the notes after them.", "structure": {"cell": {"a": 10.422, "b": 6.024, "c": 5.097}, "sites": [["Li", "4a", 0, 0, 0], ["Li", "4c", 0.0756, 0.25, 0.4586], ["Np", "4c", 0.2609, 0.25, 0.0121], ["O", "4c", 0.1029, 0.25, 0.8244], ["O", "4c", 0.4117, 0.25, 0.2163], ["O", "8d", 0.1633, 0.0127, 0.2647]], "relaxed_in": "r²SCAN+U (U = 1 eV on Np)", "starting_structure": "a guess, made by putting other elements into another crystal's structure, and relaxing or resizing it with learned potentials"}, "values": {"magnetic_order": "antiferromagnetic", "kind_of_order_is_decided_in_this_method": true, "net_moment_μB_per_formula_unit": 0.0, "site_moments_μB": {"Np": [0.94, -0.94], "O1": [0.04, -0.04], "O2": [0.05, -0.05]}, "with_spin_orbit": {"sizes_of_spin_moments_μB": {"Np": 0.87}}, "without_it_on_the_same_k_points": {"sizes_of_spin_moments_μB": {"Np": 0.94}}, "list_of_orders": [{"order": "the ground state's order (spins opposed in all of the Np–Np pairs at 3.95 Å, none at 5.75 Å, all at 5.82 Å and none at 5.86 Å)", "energy_meV_per_magnetic_atom": -3.9}, {"order": "spins opposed in all of the Np–Np pairs at 3.95 Å, all at 5.75 Å, none at 5.82 Å and all at 5.86 Å", "energy_meV_per_magnetic_atom": -3.5}, {"order": "spins opposed in half of the Np–Np pairs at 3.95 Å, all at 5.75 Å, half at 5.82 Å and none at 5.86 Å", "energy_meV_per_magnetic_atom": -2.3}, {"order": "spins opposed in half of the Np–Np pairs at 3.95 Å, half at 5.75 Å, half at 5.82 Å and half at 5.86 Å", "energy_meV_per_magnetic_atom": -2.2}, {"order": "parallel spins", "energy_meV_per_magnetic_atom": 0}]}, "ground_state": {"method": "r²SCAN+U", "program": "dft", "energy_above_hull_meV_per_atom": 0}, "notes_on_the_results": {"notes": ["By their coarse meshes of k-points, the list's energies can be several meV off.", "Spins are opposed in all of the Np–Np pairs at 3.95 Å and in none at 5.10 Å. The spins form alternating (010) layers, 3.0 Å apart.", "This is the lowest state found from 15 collinear starts. The list's distances and energies, per Np, are from rougher runs with fewer k-points, on the structure relaxed from parallel spins. With the full k-points, and relaxed only where that promised a gain, this state lies 3.9 meV per Np below parallel spins. Relaxing this order promised next to no gain, so its structure is the one to which the parallel start relaxed. The list leaves out further states, from −2.1 up.", "The electrons with a U may settle in several states, and this is the lowest that a search found in this cell."]}}